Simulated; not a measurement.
{"material": "an amorphous solid of 3.9% Ag, 33.6% Sb, 62.5% Te by atoms", "nominal_atomic_percent": {"Ag": 3.9, "Sb": 33.6, "Te": 62.5}, "how_its_cells_were_made": "The learned potential PET-MAD-S 1.6 cooled 6 melts of about 101 atoms (starting temperature 900 to 1100 K) at 7.4 to 8.5 K/ps, under 1 GPa and with its pressure corrected to DFT's, to 45% of their starting temperature, and then to 300 K in a few ps. VASP, in r²SCAN+rVV10 without spin, then relaxed each glass's atoms and volume at 0 K. The melts were cooled under a load, which was chosen to bring six trial glasses near their measured densities. So fast a quench leaves more disorder than a real glass has, and the composition may really crystallise or unmix.", "cell": "Number 1 of 6. One cell's values scatter about the glass's.", "atoms_in_the_cell": {"Ag": 4, "Sb": 34, "Te": 63}, "structure": {"method": "A learned potential's quench, last relaxed in r²SCAN+rVV10 by our DFT code.", "cubic_cell_side_angstrom": 15.31, "positions_angstrom": {"Ag": [[9.78, 14.18, 4.07], [10.18, 3.83, 12.3], [2.92, 1.26, 11.1], [6.55, 2.96, 1.92]], "Sb": [[3.37, 7.69, 3.65], [1.5, 3.84, 6.21], [9.91, 9.12, 11.04], [6.66, 7.53, 5.29], [7.6, 7.37, 1.15], [2.8, 13.55, 11.8], [8.0, 9.43, 8.8], [10.21, 3.21, 4.38], [2.33, 6.91, 8.71], [5.28, 13.98, 8.4], [11.17, 13.25, 10.61], [3.49, 0.1, 2.32], [12.95, 10.31, 13.24], [13.39, 14.44, 14.24], [4.54, 5.61, 14.7], [12.39, 6.16, 2.52], [5.74, 4.21, 12.14], [12.65, 6.34, 5.89], [12.75, 13.46, 7.18], [13.09, 6.53, 14.97], [6.32, 13.45, 14.72], [15.22, 4.7, 11.34], [7.84, 1.34, 7.06], [0.58, 2.65, 14.83], [9.36, 5.27, 7.92], [1.16, 12.09, 0.02], [13.44, 9.07, 5.16], [13.22, 6.91, 8.69], [9.64, 10.38, 4.05], [6.98, 2.87, 14.38], [3.71, 9.67, 1.53], [14.2, 15.17, 3.81], [10.78, 2.56, 0.51], [2.38, 8.47, 12.59]], "Te": [[3.56, 0.9, 8.45], [4.78, 2.09, 3.99], [7.55, 3.89, 5.9], [8.78, 5.25, 14.66], [6.49, 2.75, 9.81], [8.84, 1.53, 2.54], [4.19, 11.91, 13.64], [2.74, 14.26, 4.8], [11.53, 10.44, 6.73], [7.83, 6.13, 12.08], [6.12, 10.13, 10.99], [7.83, 12.31, 5.47], [1.93, 9.82, 4.98], [14.51, 0.41, 6.63], [9.08, 1.25, 13.54], [11.65, 15.24, 0.97], [12.73, 3.2, 2.71], [11.12, 12.48, 13.34], [12.39, 13.02, 4.32], [10.92, 6.54, 10.37], [4.23, 11.28, 5.55], [5.28, 8.49, 14.71], [13.69, 12.11, 0.61], [3.27, 12.05, 9.39], [9.25, 3.01, 9.76], [5.38, 13.37, 2.07], [0.48, 0.06, 0.47], [6.32, 15.3, 5.05], [13.69, 14.45, 10.27], [8.64, 12.29, 8.06], [1.9, 5.99, 13.85], [4.58, 1.06, 13.37], [9.63, 12.35, 1.79], [0.4, 1.89, 12.12], [12.22, 9.23, 2.64], [10.42, 0.72, 6.13], [7.77, 12.31, 11.66], [6.57, 14.7, 10.85], [12.36, 10.29, 10.29], [11.67, 0.73, 11.45], [7.09, 6.58, 8.98], [0.16, 6.33, 6.14], [1.13, 6.38, 2.5], [3.44, 2.7, 0.04], [2.14, 4.27, 9.65], [11.05, 8.35, 14.21], [5.35, 9.23, 7.14], [1.35, 13.87, 8.05], [5.63, 5.57, 2.18], [0.19, 7.97, 10.83], [0.51, 12.01, 12.53], [14.82, 11.66, 7.85], [4.33, 7.44, 10.74], [1.13, 9.28, 0.46], [13.38, 4.14, 9.19], [0.59, 12.89, 3.79], [7.74, 11.08, 0.13], [9.6, 5.94, 3.08], [9.31, 8.23, 6.27], [12.63, 4.09, 13.66], [1.8, 3.82, 3.28], [3.83, 5.33, 6.61], [6.84, 9.45, 3.24]]}}, "density": {"method": "The volume that VASP's r²SCAN+rVV10 gave after the learned potential's quench.", "known_error": "It was about 4% under the measured density in 32 chalcogenide glasses and films.", "g_per_cm3": 5.84}, "thermal_conductivity": {"method": "Calculated by the harmonic theory of Allen and Feldman, in r²SCAN+rVV10 without spin, by our plane-wave PAW DFT code. That relaxed the cell's atoms again at its volume, to 0.003 eV/Å, and found its force constants by perturbation theory, at 420 eV and Γ. They were interpolated to 4×4×4 wavevectors. The long-ranged forces of the Born charges are left out in this cell, where the filled and empty levels at that k-point, which may be a defect's, lie within 0.5 eV, and the levels there are smeared by 0.05 eV. A mode's diffusivity sums its couplings to the others by the heat flux, and we gave that sum's delta function a Gaussian's standard deviation of 0.26 meV, which is four spacings of the lower half of the modes. The modes have Bose–Einstein statistics, and the structure is frozen at every temperature. Anharmonicity, the long free paths of sound waves, any electrons' heat and a film's interfaces are left out.", "known_error": "It usually reads low, and it failed its check on changes. For about 35 chalcogenide glasses and films at room temperature, it gave a median of about 0.75 of the measured value, and 0.6 to 1.15 for eight in ten. Most bulk selenides read about 0.7, as did Ge₂Sb₂Te₅, the best-measured film, while one laboratory's films and two Te-rich glasses mostly read high. It followed the changes among bulk Ge–Ga–Se glasses, but among like tellurides it did worse than assuming none. Other temperatures are unchecked, and many such glasses soften or crystallise below 600 K.", "at_300_k_w_per_m_k": 0.128, "along_x_y_and_z_at_300_k_w_per_m_k": [0.122, 0.123, 0.139], "by_temperature_w_per_m_k": {"100 K": 0.121, "150 K": 0.125, "200 K": 0.127, "250 K": 0.128, "300 K": 0.128, "400 K": 0.129, "500 K": 0.129, "600 K": 0.129}}, "run_times": ["r²SCAN+rVV10 relaxation, perturbation theory and Allen–Feldman sums in our DFT code (101 atoms): 5,652 s on 16 vCPUs (AMD EPYC)."]}